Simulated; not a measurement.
{"formula": "HfZrSb", "space_group": "Pnma", "property": "optical response and colour of a metal", "method": {"name": "r²SCAN", "program": "dft", "known_error": "In our tests on 21 metals, its reflectance near 633 nm missed the measured one by 4 percentage points in the median, but by 19 to 28 in copper, TiN and AuAl₂, and in an earlier test by 38 in VN."}, "notes": ["The spectrum is that of independent particles, without local fields or spin–orbit coupling. The free electrons' damping isn't calculated, but taken as 0.1 eV. The transitions between bands are smeared by 0.1 eV, and their lifetimes, which would smooth peaks and dips, are left out.", "A reflectance is a flat surface's at normal incidence, and the colour is that of its mirror reflection in daylight. They and ε are means over polarisations. The film is free-standing and has that mean ε, and the sunlight is AM1.5G. The sphere is far smaller than the wavelength, and a value for a range is a mean over photon energy.", "The lowest plasmon is taken as the first energy at which ε₁ rises through zero with an ε₂ under 2, or under 5 if that zero is sharp. The strongest peak of energy loss can lie far higher. Over 8 eV ε₁ often grazes zero, so the plasmon can be many eV wide, and another zero could have counted. Its energy hasn't been tested against measurement."], "structure": {"cell": {"a": 7.433, "b": 3.894, "c": 9.239}, "sites": [["Hf", "4c", 0.1314, 0.25, 0.0659], ["Zr", "4c", 0.0567, 0.25, 0.6744], ["Sb", "4c", 0.2395, 0.25, 0.3659]], "relaxed_in": "r²SCAN", "starting_structure": "a calculated one from the Alexandria database"}, "values": {"unscreened_plasma_energy_of_free_electrons_eV": 2.85, "least_unscreened_plasma_energy_over_polarisations_eV": 2.52, "polarisation_of_plasmon_and_onset": "along b", "lowest_plasmon_eV": 17.32, "interband_onset_eV": null, "reflectance_percent": {"450 nm": 46, "550 nm": 47, "633 nm": 49, "650 nm": 49}, "permittivity_at_633_nm": {"ε1": 3.5, "ε2": 18}, "interband_ε2": {"0.5 eV": 54, "0.75 eV": 41, "1 eV": 26, "1.25 eV": 26, "1.5 eV": 24, "2 eV": 18, "3 eV": 14, "5 eV": 8.9}, "colour_CIELAB": {"L*": 75, "a*": 1, "b*": 2, "C*": 2}, "sunlight_absorbed_by_an_opaque_piece_percent": 47, "daylight_through_a_10_nm_film_percent": 27, "width_of_hyperbolic_range_eV": 0.0, "absorption_of_a_small_sphere_in_water_um2_per_um3": {"400 to 700 nm": 14, "700 to 1350 nm": 5.6}, "mean_interband_ε2_from_800_to_2500_nm": 33}, "ground_state": {"method": "r²SCAN", "program": "dft", "energy_above_hull_meV_per_atom": 3, "magnetic_order": "none"}, "notes_on_the_results": {"notes": ["The free electrons' plasma energy is 2.85 eV (2.5 along a, 3.2 along b and 2.7 along c). The plasmon is given for light polarised along b, where the crystal conducts best. That polarisation's ε₁ first rises through zero at 0.96 eV, but with an ε₂ of 28 that is too damped to count as a plasmon. The lowest zero that is sharp, or has little loss, is the plasmon at 17.32 eV.", "For light polarised along b, the ε₂ of the transitions between bands is already over 1 at 0.3 eV, the lowest energy that is looked at, so no onset is given. A clear window, in which it stays under 1 just above the plasmon, is looked for only where the plasmon lies under 5 eV.", "At 633 nm, depending on the polarisation, it reflects 51% along a, 48% along b and 48% along c, a contrast of 3 points.", "The absorption of a small sphere of it in water has no strong, clear peak between 0.5 and 5 eV, but rises to 49 μm² per μm³ by 5 eV. The sphere's plasmon needs ε₁ near −3.5 and a small ε₂.", "From 3.41 eV to 4.17 eV, ε₁ is negative for one polarisation and positive for another, and that is the widest of several such stretches. But to count as hyperbolic it has to be larger in size than ε₂ in both, and no such range is 0.05 eV wide. Within that stretch it comes nearest at 3.68 eV, where ε is −1.7 + 12i along a, 3.5 + 11i along b and 0.70 + 10i along c."]}, "run_times": {"this_property": ["r²SCAN single point with independent-particle optics (12 atoms, 240 k-points, 120-point k-mesh for the optics, 224 bands, k·p interpolation between the k-points): 3.1 min on 4 vCPUs (AMD EPYC)."]}}